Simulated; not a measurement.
{"formula": "Cs3Np3SnSe8", "space_group": "R-3m", "property": "magnetic ground state among collinear orders", "method": {"name": "r²SCAN+rVV10", "program": "dft", "known_error": "On compounds of Ce, Yb and the actinides in our tests, it told rightly whether a magnet has a net moment or is an antiferromagnet in 29 of 41, and gave moments to 30 of 43 that have no magnetic order."}, "notes": ["The moments are spins alone, and a site's is that within a sphere whose radius is about 0.4 of its atom's shortest bond.", "A label such as Se1 counts that element's sites, in the structure's order.", "The values with spin–orbit coupling rest on a further run, with no atom moved and the spins started along c. All the others leave it out. A small change in an actinide's spin doesn't show that the coupling matters little.", "The polarisation is averaged over about 0.1 eV.", "A partly filled 5f shell has several states in r²SCAN, and a calculation can end in one that is up to 0.1 eV per atom above the lowest, with another gap and another ranking of the magnetic orders.", "The moments on neptunium are the spins alone, without the orbital moment, which opposes the spin and is usually as large or larger. The real moments on neptunium, and their order, may be quite different, or they may vanish.", "r²SCAN+rVV10 can give a metal moments that are too large, or that the real one lacks, and can choose the wrong order."], "caution": "Some of these results are doubtful; see the notes after them.", "values": {"magnetic_order": "ferromagnetic", "kind_of_order_is_decided_in_this_method": false, "net_moment_μB_per_formula_unit": 10.85, "magnetisation_T": 0.24, "site_moments_μB": {"Np": 3.53, "Se1": -0.08, "Se2": -0.07}, "spin_polarisation_at_fermi_level_percent": 33, "with_spin_orbit": {"sizes_of_spin_moments_μB": {"Np": 3.35}, "net_spin_moment_μB_per_formula_unit": 10.27}, "without_it_on_the_same_k_points": {"sizes_of_spin_moments_μB": {"Np": 3.53}, "net_spin_moment_μB_per_formula_unit": 10.88}, "list_of_orders": [{"order": "parallel spins", "energy_meV_per_magnetic_atom": 0}, {"order": "spins opposed in none of the Np–Np pairs at 4.25 Å and all at 8.74 Å", "energy_meV_per_magnetic_atom": 0.3}, {"order": "spins opposed in 2/3 of the Np–Np pairs at 4.25 Å and 2/3 at 8.74 Å", "energy_meV_per_magnetic_atom": 22}, {"order": "spins opposed in 1/3 of the Np–Np pairs at 4.25 Å and 5/6 at 8.74 Å", "energy_meV_per_magnetic_atom": 23}]}, "structure": {"cell": {"a": 8.492, "c": 25.162}, "sites": [["Cs", "9d", 0.5, 0, 0.5], ["Np", "9e", 0.5, 0, 0], ["Sn", "3a", 0, 0, 0], ["Se", "6c", 0, 0, 0.2708], ["Se", "18h", 0.1686, 0.8314, 0.6059]], "relaxed_in": "r²SCAN+rVV10", "starting_structure": "a calculated one from the Alexandria database"}, "ground_state": {"method": "r²SCAN+rVV10", "program": "dft", "energy_above_hull_meV_per_atom": 32}, "notes_on_the_results": {"notes": ["By their coarse meshes of k-points, the list's energies can be several meV off.", "The magnetic order is undecided, since the lowest states are too close to rank with confidence. One of them has opposed spins and no net moment, and the values are for another.", "No state is clearly lower than this one, of those found from six collinear starts. The list's distances and energies, per Np, are from rougher runs with fewer k-points, on the structure relaxed from parallel spins. With the full k-points, and relaxed only where that promised a gain, the best other state lies 0.2 meV per Np lower. That is so slight that parallel spins are shown by convention. The list leaves out further states, from +24 up.", "The ground state's Fermi level lies about 0.5 eV below a gap of about 0.7 eV, with 2 holes between them for every 15 atoms. It isn't a half-metal: the minority spin has a gap of 1.34 eV, but the Fermi level lies 0.20 eV below it. r²SCAN puts the filled 5f levels of neptunium too high and the empty ones too low, which can close a gap, and then makes its magnetic order and spin polarisation unreliable."]}}